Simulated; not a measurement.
{"series": "V through openings in monolayer 1T-SnS₂", "what_changes": "the opening", "about": "These values are gathered from the members' own records, and the series may have further members that aren't given here. A pair of members is compared in the methods that have both. The methods disagree on it if two put it in opposite orders, each by more than any stated margin, and it's otherwise too close to tell if one is within that margin. Signs are counted likewise. A percentage is null where the mean size is within the margin. Agreement between methods doesn't show that they're right.", "quantities": [{"quantity": "the barrier for one neutral atom to pass through, from where it lands on the upper face (0 where it falls into the opening; a low one can hide a deep trap, as it leaves out the energy to get away), in eV", "methods_and_checks": ["Plane-wave PAW DFT in our DFT code, on a neutral, free-standing sheet. r²SCAN+rVV10 (in TaS₂ and NbS₂, rev-vdW-DF2) relaxed the minima and paths, which the learned potential PET-MAD-S 1.6 proposed, and the other functionals are single points at its structures. The barriers are unchecked, as we found no measured one for a metal's passage through a known opening. Against related measurements, mostly on supported sheets or bulk crystals, r²SCAN+rVV10 missed two of our marks. Taking a top under the free atom's energy plus 0.3 eV as passable, it gave 4 of 5 reported outcomes (3 of them inferred with DFT's help), but not the only one that was blocked, Au at bilayer silica. For K on graphene it gave a binding 46% (0.46 eV) stronger, and a height just over 7% lower, than those on graphite, against marks of 25% and 7%. It met our marks on 6 bond lengths in graphene's holes (1.2% off on average; 4 are EXAFS fits of N-doped carbon powders) and on adatoms' sites and magnetism (5 of 6 right, but not Co's site). The search can miss a lower path or minimum. A second one, with other random starts and twice the effort, moved 5 of 58 random cases' barriers by over 0.1 eV: one down by 0.4 eV (53%), and four up by 8 to 14%. Another learned potential led DFT to a barrier over 0.1 eV lower in 2 of 27 (by 4 to 5%), and to such a deeper minimum in 1 of 28 (by 7% of its binding). Cells about twice as large moved 10 barriers by 0.05 eV on average (1.5% of their mean, but 45% of the smallest), and their binding energies by up to 7%, though the cases that depend most on the k-mesh weren't among them. In 4 cases VASP, on the same structures, differed by up to 0.02 eV in the barrier (at most 8%) and up to 0.13 eV in the binding energy (29% of that one)."], "members": [{"member": "no defect", "note": "In r²SCAN+rVV10 the cell's moment is 3 μB at the upper landing and 1 at the top, so the barrier assumes that the spin changes freely on the way. The finer k-mesh moved r²SCAN+rVV10's binding energy from 4.78 to 4.51 eV, so it probably depends on the cell's size too. On that mesh the guest leaves a band partly filled, which at this coverage costs an energy that a lone atom wouldn't pay.", "r²SCAN+rVV10": 2.45, "HSE06+rVV10": 2.45, "rev-vdW-DF2": 1.9, "RPBE": 2.06}, {"member": "one S vacancy in the upper face", "note": "A trap lies on the path, out of which the atom has to climb about 2.0 eV in r²SCAN+rVV10, more than the barrier from above. On the way from below the atom meets a trap, out of which it has to climb about 2.8 eV in r²SCAN+rVV10, more than the barrier from that side. In r²SCAN+rVV10 the cell's moment is 1 μB at the upper landing and 3 at the top, so the barrier assumes that the spin changes freely on the way.", "r²SCAN+rVV10": 0.79, "HSE06+rVV10": 0.44, "rev-vdW-DF2": 1.18, "RPBE": 1.11}, {"member": "two S vacancies, one in each face and as close as they can be", "note": "A trap lies on the path, out of which the atom has to climb about 1.7 eV in r²SCAN+rVV10, more than the barrier from above. In r²SCAN+rVV10 the cell's moment is 1 μB at the upper landing and 3 at the top, so the barrier assumes that the spin changes freely on the way. On that mesh the guest leaves a band partly filled, which at this coverage costs an energy that a lone atom wouldn't pay.", "HSE06+rVV10": 0.96, "rev-vdW-DF2": 1.45, "RPBE": 1.31}]}, {"quantity": "the atom's binding energy in the deepest minimum that was found at the opening with the sheet's atoms in their places, from the free atom (positive where it binds), in eV", "methods_and_checks": ["Plane-wave PAW DFT in our DFT code, on a neutral, free-standing sheet. r²SCAN+rVV10 (in TaS₂ and NbS₂, rev-vdW-DF2) relaxed the minima and paths, which the learned potential PET-MAD-S 1.6 proposed, and the other functionals are single points at its structures. The barriers are unchecked, as we found no measured one for a metal's passage through a known opening. Against related measurements, mostly on supported sheets or bulk crystals, r²SCAN+rVV10 missed two of our marks. Taking a top under the free atom's energy plus 0.3 eV as passable, it gave 4 of 5 reported outcomes (3 of them inferred with DFT's help), but not the only one that was blocked, Au at bilayer silica. For K on graphene it gave a binding 46% (0.46 eV) stronger, and a height just over 7% lower, than those on graphite, against marks of 25% and 7%. It met our marks on 6 bond lengths in graphene's holes (1.2% off on average; 4 are EXAFS fits of N-doped carbon powders) and on adatoms' sites and magnetism (5 of 6 right, but not Co's site). The search can miss a lower path or minimum. A second one, with other random starts and twice the effort, moved 5 of 58 random cases' barriers by over 0.1 eV: one down by 0.4 eV (53%), and four up by 8 to 14%. Another learned potential led DFT to a barrier over 0.1 eV lower in 2 of 27 (by 4 to 5%), and to such a deeper minimum in 1 of 28 (by 7% of its binding). Cells about twice as large moved 10 barriers by 0.05 eV on average (1.5% of their mean, but 45% of the smallest), and their binding energies by up to 7%, though the cases that depend most on the k-mesh weren't among them. In 4 cases VASP, on the same structures, differed by up to 0.02 eV in the barrier (at most 8%) and up to 0.13 eV in the binding energy (29% of that one)."], "members": [{"member": "no defect", "note": "In r²SCAN+rVV10 a minimum with an atom of the sheet out of its place lies 1.92 eV deeper. The finer k-mesh moved r²SCAN+rVV10's binding energy from 4.78 to 4.51 eV, so it probably depends on the cell's size too. On that mesh the guest leaves a band partly filled, which at this coverage costs an energy that a lone atom wouldn't pay.", "r²SCAN+rVV10": 4.51, "HSE06+rVV10": 4.05, "rev-vdW-DF2": 5.04, "RPBE": 4.33}, {"member": "one S vacancy in the upper face", "note": "In r²SCAN+rVV10 a minimum with an atom of the sheet out of its place lies 0.25 eV deeper.", "r²SCAN+rVV10": 6.21, "HSE06+rVV10": 5.45, "rev-vdW-DF2": 6.96, "RPBE": 6.12}, {"member": "two S vacancies, one in each face and as close as they can be", "note": "In r²SCAN+rVV10 a minimum with an atom of the sheet out of its place lies 0.5 eV deeper. On that mesh the guest leaves a band partly filled, which at this coverage costs an energy that a lone atom wouldn't pay.", "r²SCAN+rVV10": 5.32, "HSE06+rVV10": 4.93, "rev-vdW-DF2": 5.48, "RPBE": 4.76}], "agreement": {"margin": 0.1, "all methods": {"on_each_member's_sign": {"agree": 3, "disagree": 0}, "on_each_pair's_order": {"agree": 3, "disagree": 0}}, "HSE06+rVV10 against r²SCAN+rVV10": {"on_each_member's_sign": {"agree": 3, "disagree": 0}, "on_each_pair's_order": {"agree": 3, "disagree": 0}, "mean_difference": -0.537, "mean_absolute_difference_as_percent_of_the_mean_size": 10.0, "mean_absolute_difference_in_changes_between_members_as_percent_of_their_mean_size": 21.8}, "rev-vdW-DF2 against r²SCAN+rVV10": {"on_each_member's_sign": {"agree": 3, "disagree": 0}, "on_each_pair's_order": {"agree": 3, "disagree": 0}, "mean_difference": 0.48, "mean_absolute_difference_as_percent_of_the_mean_size": 9.0, "mean_absolute_difference_in_changes_between_members_as_percent_of_their_mean_size": 34.7}, "RPBE against r²SCAN+rVV10": {"on_each_member's_sign": {"agree": 3, "disagree": 0}, "on_each_pair's_order": {"agree": 3, "disagree": 0}, "mean_difference": -0.277, "mean_absolute_difference_as_percent_of_the_mean_size": 5.2, "mean_absolute_difference_in_changes_between_members_as_percent_of_their_mean_size": 27.6}}}]}